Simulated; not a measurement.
{"formula": "RbSr3Cu4Cl12", "space_group": "R32", "property": "orbital make-up of the electronic states", "method": {"name": "r²SCAN+U+rVV10 (U = 3 eV on Cu), with Löwdin's projections of the states", "program": "our DFT code", "known_error": "In our tests on eleven compounds of Cr to Ni, VASP's U, which acts on other orbitals than our DFT code's, gave the d states 1 to 9 points more of the valence edge, in one made the lowest empty state another band's, and moved the d states' centre up by up to 0.4 eV and the anion's p down by up to 0.6 in the five where those were compared, while another choice of orbitals often changes a share by 10 to 60% of itself."}, "notes": ["Our DFT code projects the states on free atoms' orbitals, made orthogonal by Löwdin's method, and our own script averages over energy, so counts and shares are approximate.", "A shell's centre is the mean energy of the middle 80% of its filled states, over all its element's atoms, and its marks are the means around their 10% and 90% points. Its count includes its share of the bonds, so a formally empty shell has one too.", "Energies are from the Fermi level, and states are counted down to −12 eV, or −17 for Rb 4p and Cl 3p. A shell may have gaps between its marks, so its centre is a mean and needn't be a level. Weight in a distant band can pull a mark far out, and the centre too.", "The U lowers the filled states of the shell that it acts on and raises the empty ones, so these figures depend on its size.", "Densities of states are of both spins, and are converged to about 5%, except beside narrow peaks and in dips. Those at the Fermi level are averaged over about 0.1 eV, so beside a steep edge they take in its tail.", "The empty d shell of Rb isn't projected on, though those of Ca, Sr and Ba are. So the other atoms' figures take in part of that weight, and can read up to about a fifth higher than they would beside one of those three.", "The rest of the states lies in shells that aren't named, such as most elements' outer s, or in no orbital, as between the atoms. Most metals' empty p shells aren't projected on, so their neighbours' counts and shares take in part of that weight.", "The empty d shell of Sr is projected on for the shares, and not for the counts.", "The d shell of Sr is wide enough to take in part of the neighbours' states, so its weight at the Fermi level can be too high.", "These states are calculated without spin–orbit coupling, which would split Rb 4p.", "The remaining notes are on the crystal's structure and ground state.", "r²SCAN+U+rVV10 can choose the wrong magnetic order, or give one to a crystal that really has none."], "caution": "The crystal's structure or ground state is in some doubt; see the notes after the results.", "structure": {"cell": {"a": 14.366, "c": 10.372}, "sites": [["Rb", "3a", 0, 0, 0], ["Sr", "9d", 0.5516, 0, 0], ["Cu", "3b", 0, 0, 0.5], ["Cu", "9e", 0.4355, 0, 0.5], ["Cl", "9e", 0.594, 0, 0.5], ["Cl", "9e", 0.846, 0, 0.5], ["Cl", "18f", 0.0326, 0.2015, 0.1819]], "relaxed_in": "r²SCAN+U+rVV10 (U = 3 eV on Cu)", "starting_structure": "a calculated one from the Alexandria database"}, "values": {"filled_shells": {"Rb 4p": {"electrons_per_atom": 6.0, "centre_eV": -9.75, "lower_mark_eV": -9.8, "upper_mark_eV": -9.7}, "Cu 3d": {"electrons_per_atom": 9.7, "centre_eV": -1.96, "lower_mark_eV": -3.8, "upper_mark_eV": -0.6}, "Cl 3p": {"electrons_per_atom": 5.7, "centre_eV": -2.84, "lower_mark_eV": -4.2, "upper_mark_eV": -1.2}}, "states_at_the_fermi_level_per_eV_per_atom": 0.66, "mean_states_per_eV_per_atom_in_ranges_from_the_fermi_level": {"−1.5 to 0 eV": 0.95, "−0.3 to 0 eV": 0.43, "0 to 0.3 eV": 0.16, "0 to 1.5 eV": 0.032}, "shares_at_the_fermi_level_percent": {"Cu 3d": 64, "Cl 3p": 31, "Sr 4d": 1, "the rest": 4}, "states_at_the_fermi_level_per_eV_per_atom_of_its_element": {"Sr 4d": 0.052, "Cu 3d": 2.12, "Cl 3p": 0.34}}, "ground_state": {"method": "r²SCAN+U+rVV10", "program": "our DFT code", "energy_above_hull_meV_per_atom": 129, "magnetic_order": "ferromagnetic", "kind_of_order_is_decided_in_this_method": false}, "notes_on_the_results": {"notes": ["Within 1.5 eV of the Fermi level the density of states, per eV and atom and averaged over about 0.1 eV, is highest (2.70) at −1.00 eV. It stays above half of that from −1.18 to −0.88 eV. Within 1.5 eV of the Fermi level it is lowest (0.000) at the upper end of that range.", "The remaining notes are on the crystal's structure and ground state.", "The magnetic order is undecided, since the lowest states are too close to rank with confidence.", "The electrons with a U may settle in several states, and this is the lowest that a search found in this cell.", "The ground state's Fermi level lies less than 0.1 eV below a gap of about 3.6 eV, with 1 hole between them for every 20 atoms. A functional without exact exchange, or a high symmetry, can spread out a carrier that the real crystal traps.", "The crystal comes out as a metal with its U, which suits insulators: a U favours moments, and an order of charges or orbitals that would open a gap can be missed."]}, "run_times": {"this_property": ["Our DFT code, r²SCAN+U+rVV10 single point with density of states, 2 runs (20 atoms, 5×5×5 k-mesh, 9×9×9 k-mesh for the density of states, spin-polarised): 8.6 to 8.7 min each on 16 vCPUs (Intel Xeon).", "Of these, the runs added for the analysis of the shells (methods run: r²SCAN+U+rVV10) used 2.3 vCPU-hours.", "Of these, the runs added for the analysis of the Fermi level (methods run: r²SCAN+U+rVV10) used 2.3 vCPU-hours.", "A calculation may also rest on runs that weren't added for it."]}}